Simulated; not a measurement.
{"formula": "MnFeAs", "space_group": "P4/nmm", "property": "surface energy and work function", "of": {"face": "(1 1 0)", "terminations": ["Fe, with MnAs at 1.31 Å beneath it as cut", "MnAs, with Fe at 1.31 Å beneath it as cut"]}, "method": {"name": "r²SCAN on a slab", "program": "dft", "known_error": "In our r²SCAN tests on four faces of Fe and Ni, work functions were 0.25 to 1.0 eV too low, and Fe's mean surface energy matched measurement; other magnets' are untested."}, "notes": ["The slab was started in the crystal's magnetic order, and no other was tried at the face.", "The surface stress is rough: in our test on one face of a metal, it went from 0.8 to 1.9 N/m with the mesh and the thickness.", "The moments are sizes, for each element's outermost atoms, however deep those lie. Each is within a sphere whose radius is about 0.4 of its atom's shortest bond, so a change in that bond at the face changes the value by that alone.", "The cut breaks 11.9 Fe–As (2.51 to 2.53 Å), 11.9 Mn–As (2.65 to 2.66 Å), 11.9 Mn–Fe (2.85 to 2.91 Å) and 6.0 Fe–Fe (2.61 Å) bonds per nm², for the two new faces together.", "The slab's two sides differ, so its energy and stress are their means, and any pair of numbers is in the order of the terminations.", "The slab is bare and stoichiometric. A learned potential (PET-OMat) chose its cut and starting positions, from which r²SCAN relaxed it, with its middle held. A reconstruction may have been missed, and no other thickness was tried.", "The remaining notes are on the crystal's structure and ground state.", "r²SCAN puts the magnetic metals Cr, Fe and Co too low in energy beside many of their compounds, so one that has been made can seem unstable, most of all where that element is among its competing phases.", "A non-collinear magnetic order, of which none was calculated, may be lower.", "In square sheets of Fe in tetrahedra, r²SCAN gives moments that are too large, and often a gap. Real crystals with such sheets are mostly metals, with smaller moments or, as in FeSe and LiFeAs, no magnetic order.", "r²SCAN can give a metal moments that are too large, or that the real one lacks, and can choose the wrong order.", "r²SCAN's large moments on Mn made several metals' volumes over 5% too large in our tests."], "caution": "The crystal's structure or ground state is in some doubt; see the notes after the results.", "values": {"mean_surface_energy_J_per_m2": 1.17, "work_function_eV": [4.04, 4.21], "mean_tensile_surface_stress_averaged_over_directions_N_per_m": 1.2, "outer_atoms_move_out_from_slab_middle_A": [{"Fe": -0.2}, {"Mn": -0.09, "As": 0.04}], "moment_within_spheres_of_topmost_atoms_μB": [{"Fe": 2.78, "Mn": 3.92}, {"Fe": 2.93, "Mn": 4.03}], "their_moment_within_spheres_in_the_crystal_μB": [{"Fe": 2.78, "Mn": 3.81}, {"Fe": 2.78, "Mn": 3.81}]}, "structure": {"origin_choice": 2, "cell": {"a": 3.693, "c": 6.435}, "sites": [["Mn", "2c", 0.25, 0.25, 0.3435], ["Fe", "2a", 0.75, 0.25, 0], ["As", "2c", 0.25, 0.25, 0.7325]], "relaxed_in": "r²SCAN", "starting_structure": "a calculated one from the Materials Project", "slab": {"atoms": 24, "thickness_A": 10.4, "surface_cell": {"a": 5.22, "b": 6.44, "gamma": 90.0}}}, "ground_state": {"method": "r²SCAN", "program": "dft", "energy_above_hull_meV_per_atom": 4, "magnetic_order": "ferrimagnetic", "kind_of_order_is_decided_in_this_method": false}, "notes_on_the_results": {"notes": ["Another cut of this face gives 1.12 J/m².", "The remaining notes are on the crystal's structure and ground state.", "The magnetic order is undecided, since the lowest states are too close to rank with confidence.", "In its magnetic order, a distortion shifts atoms by up to 0.02 Å, which is averaged out in the structure that is given."]}, "run_times": {"this_property": ["The learned potential PET-OMat, first guess at the structure, which DFT may not use (6 atoms): 10 s on 4 vCPUs (Intel Xeon).", "The learned potential PET-OMat, screening and relaxations of candidate slabs, 3 runs (at most 96 atoms): from 70 s (1 face) to 2.2 min (12 faces) on 16 vCPUs, summing to 4.7 min.", "r²SCAN relaxation in a fixed cell, 5 runs (spin-polarised, cell with vacuum): from 22 s (12 atoms, 100 k-points, 5 steps) to 8.2 min (48 atoms, 21 k-points, 11 steps) on 16 vCPUs, summing to 14 min.", "r²SCAN single point, 10 runs (spin-polarised): from 17 s (6 atoms, 2,475 k-points) to 5.0 min (48 atoms, 55 k-points, cell with vacuum) on 16 vCPUs, summing to 15 min.", "Together these used 9.1 vCPU-hours.", "These runs were for 5 cuts of its faces together."]}}